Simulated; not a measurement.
{"formula": "CsRbK2I4", "space_group": "P2/m", "property": "refractive index and optical absorption", "method": {"name": "r²SCAN with spin–orbit coupling, by independent particles, with the shift that would give HSE06's gap without the coupling, and without excitons, local fields or phonons", "program": "dft", "known_error": "In our tests it missed 15 measured gaps of compounds of Tl, Pb or Bi by 0.4 eV on average, mostly too low, and eight refractive indices were 4% too high."}, "notes": ["Each transition is smeared by 0.1 eV, which limits how well an onset is placed.", "The onsets rest on HSE06's gap, which is too narrow in such halides, and leave out excitons, which lower a real edge and so take back part of that error. In our tests on five, that gap lay from 1.5 eV under the measured edge of absorption to 0.3 above it.", "The remaining notes are on the crystal's structure and ground state.", "The gap of a halide in r²SCAN+rVV10 is typically 25 to 35% too narrow, by our tests.", "With spin–orbit coupling a gap in r²SCAN+rVV10 is usually too narrow, so it needn't be nearer the real one than the gap without."], "structure": {"cell": {"a": 8.859, "b": 5.104, "c": 8.927, "beta": 109.24}, "sites": [["Cs", "1a", 0, 0, 0], ["Rb", "1e", 0.5, 0.5, 0], ["K", "1f", 0, 0.5, 0.5], ["K", "1g", 0.5, 0, 0.5], ["I", "2m", 0.2511, 0, 0.7334], ["I", "2n", 0.264, 0.5, 0.2721]], "relaxed_in": "r²SCAN+rVV10", "starting_structure": "a calculated one from the Alexandria database"}, "values": {"refractive_index_at_long_wavelengths": 1.71, "electronic_permittivity": 2.94, "refractive_index_at_589_nm": 1.75, "birefringence_at_long_wavelengths": 0.003, "birefringence_at_589_nm": 0.004, "abbe_number": 26, "onset_of_direct_absorption_at_1_per_μm_eV": 4.65, "onset_above_band_gap_eV": 0.03, "onset_of_direct_absorption_at_10_per_μm_eV": 5.46, "direct_absorption_at_589_nm_per_μm": 0, "efficiency_of_an_ideal_solar_cell_0.5_μm_thick_by_direct_absorption_percent": 0.0}, "ground_state": {"method": "r²SCAN+rVV10", "program": "dft", "energy_above_hull_meV_per_atom": 17, "magnetic_order": "none"}, "notes_on_the_results": {"notes": ["Every transition is moved up by 0.38 eV, which without the coupling would make the least direct gap 4.92 eV, as in HSE06. The coupling narrows r²SCAN's least direct gap by 0.31 eV, to 4.23 eV, which the shift makes 4.62 eV. It narrows r²SCAN's band gap by 0.31 eV, and the same change turns the 4.92 eV in HSE06 into 4.62 eV.", "The polarisations' onsets lie close together: their spread, from where one reaches 1 per μm to where all do, is 0.01 eV.", "Up to 12 eV, the mean ε₂, smoothed by 0.1 eV, has peaks of 4.1 at 6.9 eV and 4.4 at 8.5 eV.", "Without the coupling, by the same functional and shift, absorption would reach 1 per μm at 4.94 eV, which is 0.02 eV above its band gap of 4.92 eV; the index at 589 nm would be 1.75; the Abbe number would be 27.0; a film's efficiency would be 0.0%."]}, "run_times": {"this_property": ["r²SCAN single point, 2 runs (8 atoms): 11 s (32 k-points) and 27 s (120 k-points) on 4 vCPUs (Intel Xeon).", "r²SCAN single point with band energies, 2 runs (8 atoms, 32 k-points): 15 s (bands at 5 k-points) and 28 s (bands at 46 k-points) on 4 vCPUs (Intel Xeon).", "HSE06 single point with band energies (8 atoms, 18 k-points, bands at 6 k-points): 22 s on 16 vCPUs (Intel Xeon).", "r²SCAN+SOC single point with band energies (8 atoms, 32 k-points, with a search for the band edges over many further k-points): 23 s on 16 vCPUs (Intel Xeon).", "r²SCAN+SOC single point with independent-particle optics (8 atoms, 45 k-points, 1,215-point k-mesh for the optics, 230 bands): 7.0 min on 16 vCPUs (Intel Xeon).", "r²SCAN single point with independent-particle optics (8 atoms, 45 k-points, 1,215-point k-mesh for the optics, 115 bands): 52 s on 16 vCPUs (Intel Xeon).", "r²SCAN single point with independent-particle optics (8 atoms, 48 k-points, 115 bands, k·p interpolation between the k-points): 80 s on 4 vCPUs (Intel Xeon).", "Together these used 2.5 vCPU-hours."]}}